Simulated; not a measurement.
{"formula": "Al2(CN2)3", "space_group": "R-3c", "property": "Seebeck coefficient against doping and temperature", "of": {"carriers": "electrons"}, "method": {"name": "Boltzmann equation at a constant relaxation time, on r²SCAN's bands with spin–orbit coupling", "program": "The DFT code and BoltzTraP2 26.3.1", "known_error": "In our only tests with gaps over 1 eV in r²SCAN, on three oxides and TiCoSb, whose gaps reach 2.2 eV, it fell short of all 14 measured coefficients, typically by a third. Our checks add no k-points between the lines that a note describes, so a value can occasionally be off by several times what they show, above all where many bands cross near an edge, as in a supercell."}, "notes": ["Each mass is that of one parabolic band with as many electrons and the same conductivity or Seebeck coefficient.", "The values without an axis are for grains of all orientations side by side.", "While one sign of carrier conducts, the coefficient depends on how the relaxation time changes with energy, and not on its length. The second set of values has scattering in proportion to the density of states, which in doped crystals missed measurements by more, nearly always falling short, and sometimes had the wrong sign.", "Doping only moves the Fermi level in the static crystal's bands, which is crude at 10²¹ per cm³. Phonon drag and polarons are left out, and whether the crystal can be so doped or so heated isn't calculated.", "The remaining notes are on the crystal's structure and ground state.", "The gap in r²SCAN is typically 20 to 30% too narrow, by our tests."], "caution": "Some of these results are doubtful; see the notes after them.", "values": {"net_doping_per_cm3": [1e+18, 1e+19, 1e+20, 1e+21], "seebeck_coefficient_microvolt_per_K": {"300 K": [-496, -301, -126, -35], "600 K": [-590, -393, -204, -74], "900 K": [-650, -452, -260, -108]}, "seebeck_coefficient_with_scattering_by_density_of_states_microvolt_per_K": {"300 K": [-449, -254, -88, -7], "600 K": [-535, -338, -152, -19], "900 K": [-586, -388, -196, -40]}, "seebeck_coefficient_by_axis_microvolt_per_K": {"a": {"300 K": [-493, -298, -123, -30], "600 K": [-583, -386, -197, -65], "900 K": [-640, -442, -249, -98]}, "c": {"300 K": [null, null, -130, -40], "600 K": [-597, -400, -212, -81], "900 K": [-660, -462, -270, -117]}}, "conductivity_over_relaxation_time_1e18_per_ohm_m_s": {"300 K": [0.028, 0.28, 2.7, 22], "600 K": [0.026, 0.26, 2.5, 21], "900 K": [0.024, 0.24, 2.4, 20]}, "conductivity_over_relaxation_time_by_axis_1e18_per_ohm_m_s": {"a": {"300 K": [0.022, 0.22, 2.1, 15], "600 K": [0.02, 0.2, 1.9, 14], "900 K": [0.018, 0.18, 1.7, 13]}, "c": {"300 K": [null, null, 3.9, 36], "600 K": [0.038, 0.38, 3.8, 35], "900 K": [0.037, 0.37, 3.7, 33]}}, "fermi_level_above_the_conduction_band_bottom_eV": {"300 K": [-0.08, -0.02, 0.07, 0.3], "600 K": [-0.23, -0.1, 0.03, 0.29], "900 K": [-0.39, -0.21, -0.02, 0.27]}, "conductivity_mass_in_electron_masses": {"300 K": [1.0, 1.0, 1.1, 1.3], "600 K": [1.1, 1.1, 1.1, 1.3], "900 K": [1.2, 1.2, 1.2, 1.4]}, "seebeck_mass_in_electron_masses": {"300 K": [1.0, 1.0, 1.0, 1.2], "600 K": [1.1, 1.1, 1.1, 1.3], "900 K": [1.1, 1.1, 1.1, 1.3]}, "highest_power_factor_over_relaxation_time_1e10_W_per_m_K2_s": {"300 K": 4.3, "600 K": 12, "900 K": 24}, "doping_at_that_power_factor_per_cm3": {"300 K": 9e+19, "600 K": 3e+20, "900 K": 1e+21}, "seebeck_coefficient_at_that_power_factor_microvolt_per_K": {"300 K": -134, "600 K": -128, "900 K": -108}, "gap_of_these_bands_eV": 3.41}, "structure": {"cell": {"a": 5.429, "c": 27.472}, "sites": [["Al", "12c", 0, 0, 0.1652], ["C", "18e", 0.3137, 0, 0.25], ["N", "36f", 0.001, 0.3874, 0.54]], "relaxed_in": "r²SCAN", "starting_structure": "a calculated one from the Alexandria database"}, "ground_state": {"method": "r²SCAN", "program": "dft", "energy_above_hull_meV_per_atom": 70, "magnetic_order": "none"}, "notes_on_the_results": {"notes": ["The bands have a gap of 3.41 eV, against a gap of 3.41 eV without spin–orbit coupling.", "Within 0.3 eV of their bottom, the conduction bands have minima at Γ (one valley).", "The sums count the calculated bands' states within 1.2 eV of the band edges, with BoltzTraP2's limit on the Fermi function's argument (fd._FD_XMAX) set to 60. For the second set, our script finds the mean squared velocity at each energy in bins of 0.005 meV, on up to eight randomly shifted k-meshes.", "BoltzTraP2 interpolated the bands from 390 k-points that symmetry leaves distinct, and misses further points near the edges by about 2 meV. The crystal's lattice planes lie up to 9.2 Å apart, so each k-point near a band edge was put on a line of 16 across the zone, at right angles to those planes. As a check, the sums were repeated with lines of half as many, and with a Fourier series that is smoother from one line to the next, each time with other random shifts. That changes the given tables of Seebeck coefficients and conductivities by 4% or less, with a coefficient's size taken as at least 86 μV/K and at most 500. Any that it changes by over 5%, or doesn't give, is null, as is an axis's coefficient wherever its conductivity is. So is any mass or power factor that rests on one, or itself changes by over 10%, or whose best doping isn't settled.", "The highest power factor is sought among the dopings of 10¹⁷ to 10²¹ per cm³ that give the coefficient the carriers' own sign, and leave the Fermi level within 0.5 eV of the gap. At 900 K it is still rising at one of those limits."]}, "run_times": {"this_property": ["r²SCAN+SOC single point with band energies, 3 runs (22 atoms, 49 k-points): from 11 s (bands at 28 k-points) to 25 s (bands at 91 k-points) on 16 vCPUs (AMD EPYC), summing to 51 s.", "r²SCAN+SOC single point with band energies, 2 runs (22 atoms, 49 k-points, bands at 127 k-points): 26 to 33 s each on 16 vCPUs (Intel Xeon).", "BoltzTraP2, band interpolation and Boltzmann transport, 3 runs (22 atoms, 8 bands): from 13 s (390 irreducible k-points) to 19 s (270 irreducible k-points) on 4 vCPUs (AMD EPYC), summing to 48 s.", "BoltzTraP2, band interpolation and search for valleys (22 atoms, 8 bands, 142 irreducible k-points): 2 s on 4 vCPUs (AMD EPYC).", "Together these used 33 vCPU-minutes."]}}